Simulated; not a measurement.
{"what": "the Si 2p and Ge 2p XPS lines at a defect", "defect": "a vacancy of Si", "place": "2.0 Å into the Si from interface 1, the (001) interface of Si₀.₅Ge₀.₅ under Si", "stack": "Si₀.₅Ge₀.₅ on Si(001)", "series": ["XPS lines: the Si vacancy in a stack of Si₀.₅Ge₀.₅ on Si(001), by its depth at interface 1, the (001) interface of Si₀.₅Ge₀.₅ under Si"], "model": "The clean cell has 240 atoms and is 12.2 × 12.2 Å in the plane. It repeats 17 Å of Si₀.₅Ge₀.₅ and 16 Å of Si, with no vacuum. The cell is a coherent (001) superlattice of 17 Å of Si₀.₅Ge₀.₅ and 16 Å of Si, with Si's r²SCAN lattice constant in the plane (a = 5.444 Å). The Si₀.₅Ge₀.₅ is compressed by 1.9%. The alloy is quasi-random, with nearly its mean composition in each plane, and its band edges are those of a small cell that was chosen to match larger random ones'. It was built from the ideal lattices, and r²SCAN relaxed its atoms and, with the alloy ordered, its period.", "method": "XPS binding energies by ΔSCF in VASP 6.6.1, with plane waves to 420 eV and PAW potentials, in the screened hybrid HSE06, the meta-GGA r²SCAN and the GGA PBEsol, each self-consistent. A binding energy is the total energy with one core electron taken from one atom, less the ground state's, with the atoms held. The valence electrons relax about the hole. The hole is spherical and has no spin, and the other core electrons are frozen, so there are no multiplets, spin–orbit splittings, satellites or widths. The structures were relaxed beforehand in our DFT code's HSE06. The runs have the one k-point (¼, ¼, ¼). The electron leaves the cell, and the hole's periodic images are removed by this study's own solution of Komsa and Pasquarello's model, with the layers' calculated optical permittivities. That leaves a lone hole at its nearest interface, with the thick layer on each side going on for ever, and with any layer of under 8.5 Å between them as it is. No layer has free carriers. The defect has the lowest form that a search found near its site, from starts that were built by rule or proposed by learned potentials. It's named as it was built, and its bonds show what it became. Only a few of the added and near atoms have a hole. Most near ones were picked for a bond to an added atom or for the largest change of their potential in our DFT code, so they aren't typical. Each charge has the spin that a search for lower electronic states found in our DFT code, and keeps it with the hole. Of the charges that stayed at the defect, those given are up to three that HSE06 has lowest as the Fermi level crosses the gap of Si₀.₅Ge₀.₅, with the one at its top, and the neutral one of a bare O vacancy. None under −4 was tried, and those over +4 only for some impurities and added protons. The defect's own images are removed by that model too, with static permittivities, and its cell is lined up with the clean stack at the far atoms. The PAW files are Ge_d_GW and Si_GW. VASP's warning from BRMIX comes once, as a charged cell's run starts from neutral atoms' densities, and is harmless there. Where mixing didn't settle, a run went on by direct minimisation, and any error from FEXCP is that first try's.", "known_errors": "Against measurements, this study's HSE06 values (r²SCAN's at metals) were off on average by 0.32 eV (28.4%) in 55 shifts of atoms at interfaces or defects (with the right sign in 50 of the 51 of 0.3 eV or more), 0.33 eV (12.1%) in 16 shifts between layers (with the right sign in 16 of the 16 of 0.3 eV or more) and 0.42 eV (42% of a typical shift of 1 eV) in 38 lines counted from another element's or from a metal's Fermi level. Our marks are 25% with nine right signs in ten for each of the first two groups, and 0.5 eV for the third. By those, the first misses. Without GeO₂'s values, whose miss led us to change Ge's PAW file, the first group was 0.29 eV (26.6%) off, and the first misses. 49 more measured values have no calculated one. A measured peak's assignment to a bonding is itself often inferred, and some were measured on another shell, as Ga's and Ge's 3d. Of the shifts in the first two groups, Si's 36 were 0.20 eV (10.8%) off; Ge's 5 were 0.70 eV (39%) off, too small. As a test of the frozen core, HSE06's shifts between gas molecules were set against all-electron ΔSCF in PySCF: Si 2p was, on average over 5 shifts, 0.26 eV (12%) too large; Ge 2p was, on average over 4 shifts, 0.04 eV (1%) too large. In r²SCAN, a cell of twice the area moved six shifts in three clean stacks by up to 0.04 eV (4% of a shift of 1 eV), and a 4 × 4 mesh of k-points by up to 0.01. A shift between two layers includes this model's interface dipole. Its error can only be judged from the band offsets, which have the functional's own error too. In our DFT code's HSE06 its barrier for holes from Si₀.₅Ge₀.₅ into Si, as a mean over its interfaces, is 0.15 eV (42%) over one laboratory's measurement. Over this study's defects the size checks average 0.02, 0.03 and 0.07 eV at charges 0, ±1 and ±2 (about 9, 3 and 6% of the initial-state changes), though far-reaching forms have none. At ±3 and ±4, where few have one, the correction for the defect's images averages 0.4 eV (25%). No higher charge has one, so those are the least sure. ", "conventions": "A shift is positive where the binding energy is higher, and counts from a layer's mean line in the clean stack: Si 2p and Ge 2p from that of the Si₀.₅Ge₀.₅. A mean line is that of the layer's regular inner atoms, with their mean initial state and the mean screening of up to three of them. A shift's initial-state part is that of the core's Kohn–Sham level in the ground state, and its final-state part is the rest, which comes from how the hole is screened. Each binding energy is calculated as a difference from the same line in a gas, and put on an absolute scale by the measured Si 2p at 107.3 eV in SiH₄ (as given in Ozaki, arXiv:1607.05544, 2016). A shift uses no measured value. The valence edge of Si₀.₅Ge₀.₅ is its bulk's, at the layer's middle in the clean stack, in each functional's own bands, and a crystal's includes spin–orbit coupling. Its distance from this cell's last filled level is our DFT code's, with r²SCAN's for PBEsol. A measurement from the Fermi level is higher by that level's height over the edge. An IAO charge is an atom's charge in our DFT code's intrinsic atomic orbitals, in HSE06, without the hole. Atoms keep their numbers in the clean stack. A depth counts from the plane that divides two layers, which an interface's own atoms can lie on either side of. Interface 1 is the (001) interface of Si₀.₅Ge₀.₅ under Si. Interface 2 is the (001) interface of Si under Si₀.₅Ge₀.₅. Added atoms follow the last. A change is an atom's binding energy with the defect, less its own in the clean stack. Places in Å count from the defect's centre, with z across the layers. A size check is what a cell of twice the area, relaxed again, would add to a line's initial-state part, going by the potential at that atom in our DFT code's HSE06. The values don't include it.", "mean_lines_of_the_clean_stack": [{"line": "Si 2p", "layer": "Si₀.₅Ge₀.₅", "inner_atoms": 40, "of_which_a_hole_counts_in_the_mean": 1, "shift_eV": "the zero", "Si 2p binding energy from the valence edge of Si₀.₅Ge₀.₅, eV": {"HSE06": 99.62, "r²SCAN": 99.75, "PBEsol": 100.04}, "standard_deviation_of_their_initial_state_shifts_in_PBEsol_eV": 0.05, "slope_of_the_layer's_initial_state_shifts_along_z_in_PBEsol_eV_per_nm": 0.0, "part of the line that is screening by the other layers, in the continuum model, eV": 0.0}, {"line": "Ge 2p", "layer": "Si₀.₅Ge₀.₅", "inner_atoms": 40, "of_which_a_hole_counts_in_the_mean": 1, "shift_eV": "the zero", "Ge 2p binding energy from the valence edge of Si₀.₅Ge₀.₅, less that of gaseous GeH₄ from the vacuum, eV": {"HSE06": -7.73, "r²SCAN": -7.6, "PBEsol": -7.36}, "standard_deviation_of_their_initial_state_shifts_in_PBEsol_eV": 0.02, "slope_of_the_layer's_initial_state_shifts_along_z_in_PBEsol_eV_per_nm": 0.0, "part of the line that is screening by the other layers, in the continuum model, eV": 0.0}, {"line": "Si 2p", "layer": "Si", "inner_atoms": 80, "of_which_a_hole_counts_in_the_mean": 1, "shift_eV": {"HSE06": 0.0, "r²SCAN": 0.0, "PBEsol": 0.0}, "Si 2p binding energy from the valence edge of Si₀.₅Ge₀.₅, eV": {"HSE06": 99.62, "r²SCAN": 99.74, "PBEsol": 100.04}, "standard_deviation_of_their_initial_state_shifts_in_PBEsol_eV": 0.01, "slope_of_the_layer's_initial_state_shifts_along_z_in_PBEsol_eV_per_nm": 0.0, "part of the line that is screening by the other layers, in the continuum model, eV": 0.0}], "the_same_atoms_in_the_clean_stack": [{"atom": "Si127", "place": "0.7 Å into the Si from interface 1", "bonds_angstrom": {"Si117": 2.354, "Si114": 2.357, "Si137": 2.359, "Si134": 2.364}, "iao_charge": 0.0, "Si 2p shift, eV": {"HSE06": 0.01, "r²SCAN": 0.0, "PBEsol": 0.0}, "parts_of_PBEsol's_shift_eV": {"initial_state": -0.05, "final_state": 0.05}}, {"atom": "Ge119", "place": "0.7 Å into the Si₀.₅Ge₀.₅ from interface 1", "bonds_angstrom": {"Si104": 2.388, "Si123": 2.393, "Si108": 2.395, "Si129": 2.395}, "iao_charge": -0.09, "Ge 2p shift, eV": {"HSE06": 0.02, "r²SCAN": 0.02, "PBEsol": 0.01}, "parts_of_PBEsol's_shift_eV": {"initial_state": -0.02, "final_state": 0.03}}], "with_the_defect": [{"charge": "0", "net_spin_moment_mu_B": 0, "Fermi levels at which our DFT code's HSE06 has it lowest of the charges that stayed at the defect, in eV over the valence edge of Si₀.₅Ge₀.₅ where that layer comes nearest, in a gap of 0.73 eV": [0.0, 0.21], "place": "2.0 Å into the Si from interface 1", "atoms_with_a_hole": [{"atom": "Si127", "which": "2.1 Å from the defect's centre", "place": "0.6 Å into the Si from interface 1", "bonds_angstrom": {"Si117": 2.353, "Si114": 2.359, "Si137": 2.489}, "bond_angles_degrees": [100, 102, 108], "iao_charge": -0.03, "Si 2p shift, eV": {"HSE06": -0.08, "r²SCAN": -0.22, "PBEsol": -0.22}, "parts_of_PBEsol's_shift_eV": {"initial_state": 0.26, "final_state": -0.48}, "change_eV": {"HSE06": -0.09, "r²SCAN": -0.23, "PBEsol": -0.22}, "parts_of_PBEsol's_change_eV": {"initial_state": 0.31, "final_state": -0.53}, "size_check_eV": 0.01}, {"atom": "Ge119", "which": "3.9 Å from the defect's centre", "place": "0.7 Å into the Si₀.₅Ge₀.₅ from interface 1", "bonds_angstrom": {"Si104": 2.38, "Si129": 2.398, "Si123": 2.401, "Si108": 2.405}, "iao_charge": -0.09, "Ge 2p shift, eV": {"HSE06": -0.08, "r²SCAN": -0.1, "PBEsol": -0.11}, "parts_of_PBEsol's_shift_eV": {"initial_state": -0.08, "final_state": -0.03}, "change_eV": {"HSE06": -0.1, "r²SCAN": -0.12, "PBEsol": -0.12}, "parts_of_PBEsol's_change_eV": {"initial_state": -0.06, "final_state": -0.06}, "size_check_eV": -0.01}], "near_atoms_angstrom": {"Si123": [0.46, -1.43, -1.39], "Si146": [-1.39, -0.49, 1.43], "Si144": [1.42, 0.46, 1.44], "Si127": [-0.48, 1.44, -1.43], "Si136": [-3.36, -1.17, 0.06], "Si139": [3.38, 1.15, 0.06], "Si137": [-1.15, 3.38, -0.02], "Si138": [1.16, -3.4, -0.02], "Si113": [-1.21, -2.4, -2.74], "Si157": [-2.38, 1.2, 2.77], "Si154": [1.19, 2.41, 2.76], "Si117": [-2.41, 1.2, -2.76], "Si114": [1.21, 2.39, -2.77], "Ge119": [2.4, -1.19, -2.77], "Si153": [-1.17, -2.43, 2.76], "Si159": [2.4, -1.22, 2.77], "Si121": [-4.17, 0.59, -1.32]}, "PBEsol's initial-state changes of the near atoms' lines, with no hole, eV": {"Si123 2p": 0.41, "Si146 2p": 0.39, "Si144 2p": 0.37, "Si127 2p": 0.31, "Si136 2p": 0.26, "Si139 2p": 0.26, "Si137 2p": 0.24, "Si138 2p": 0.25, "Si113 2p": -0.07, "Si157 2p": -0.07, "Si154 2p": -0.07, "Si117 2p": -0.08, "Si114 2p": -0.08, "Ge119 2p": -0.06, "Si153 2p": -0.08, "Si159 2p": -0.09, "Si121 2p": -0.01}}, {"charge": "−2", "net_spin_moment_mu_B": 0, "Fermi levels at which our DFT code's HSE06 has it lowest of the charges that stayed at the defect, in eV over the valence edge of Si₀.₅Ge₀.₅ where that layer comes nearest, in a gap of 0.73 eV": [0.21, 0.73], "place": "2.0 Å into the Si from interface 1", "new_bonds_angstrom": {"Si123–Si127": 2.62, "Si123–Si144": 2.62, "Si123–Si146": 2.54}, "broken_bonds_angstrom": {"Ge119–Si123": 2.8, "Si123–Si138": 2.73}, "atoms_with_a_hole": [{"atom": "Si127", "which": "2.1 Å from the defect's centre", "place": "0.7 Å into the Si from interface 1", "bonds_angstrom": {"Si117": 2.349, "Si114": 2.362, "Si137": 2.426, "Si123": 2.62}, "iao_charge": -0.09, "Si 2p shift, eV": {"HSE06": -0.84, "r²SCAN": -0.83, "PBEsol": -0.72}, "parts_of_PBEsol's_shift_eV": {"initial_state": -0.6, "final_state": -0.12}, "change_eV": {"HSE06": -0.85, "r²SCAN": -0.84, "PBEsol": -0.73}, "parts_of_PBEsol's_change_eV": {"initial_state": -0.55, "final_state": -0.18}, "size_check_eV": 0.04}, {"atom": "Ge119", "which": "3.5 Å from the defect's centre", "place": "0.5 Å into the Si₀.₅Ge₀.₅ from interface 1", "bonds_angstrom": {"Si104": 2.406, "Si129": 2.408, "Si108": 2.464}, "bond_angles_degrees": [100, 100, 105], "iao_charge": -0.23, "Ge 2p shift, eV": {"HSE06": -1.06, "r²SCAN": -1.04, "PBEsol": -0.92}, "parts_of_PBEsol's_shift_eV": {"initial_state": -0.85, "final_state": -0.07}, "change_eV": {"HSE06": -1.08, "r²SCAN": -1.06, "PBEsol": -0.93}, "parts_of_PBEsol's_change_eV": {"initial_state": -0.83, "final_state": -0.1}, "size_check_eV": -0.02}], "near_atoms_angstrom": {"Si123": [0.17, -0.85, -0.58], "Si144": [1.73, 0.36, 1.14], "Si127": [-0.52, 1.54, -1.39], "Si146": [-1.66, -0.76, 1.17], "Si113": [-1.12, -2.16, -2.42], "Ge119": [2.18, -1.14, -2.52], "Si138": [1.1, -3.35, 0.03], "Si154": [1.22, 2.26, 2.57], "Si137": [-1.15, 3.47, -0.06], "Si157": [-2.34, 1.08, 2.6], "Si139": [3.63, 1.2, 0.01], "Si159": [2.45, -1.25, 2.7], "Si136": [-3.65, -1.27, 0.03], "Si114": [1.2, 2.44, -2.75], "Si117": [-2.42, 1.26, -2.74], "Si153": [-1.23, -2.5, 2.7], "Si167": [-0.58, 1.75, 4.01]}, "PBEsol's initial-state changes of the near atoms' lines, with no hole, eV": {"Si123 2p": 0.4, "Si144 2p": -0.43, "Si127 2p": -0.55, "Si146 2p": -0.51, "Si113 2p": -0.36, "Ge119 2p": -0.83, "Si138 2p": -0.55, "Si154 2p": -0.25, "Si137 2p": -0.28, "Si157 2p": -0.26, "Si139 2p": -0.47, "Si159 2p": -0.52, "Si136 2p": -0.51, "Si114 2p": -0.53, "Si117 2p": -0.55, "Si153 2p": -0.51, "Si167 2p": -0.36}}], "agreement_of_the_functionals_on_the_changes": {"margin": 0.1, "all methods": {"on_each_atom's_sign": {"agree": 2, "disagree": 0, "too_close_to_tell": 2}, "on_each_pair's_order": {"agree": 5, "disagree": 0, "too_close_to_tell": 1}}, "r²SCAN against HSE06": {"on_each_atom's_sign": {"agree": 2, "disagree": 0, "too_close_to_tell": 2}, "on_each_pair's_order": {"agree": 5, "disagree": 0, "too_close_to_tell": 1}, "mean_difference": -0.0325, "mean_absolute_difference_as_percent_of_the_mean_size": 9.0, "mean_absolute_difference_in_changes_between_atoms_as_percent_of_their_mean_size": 13.7}, "PBEsol against HSE06": {"on_each_atom's_sign": {"agree": 2, "disagree": 0, "too_close_to_tell": 2}, "on_each_pair's_order": {"agree": 5, "disagree": 0, "too_close_to_tell": 1}, "mean_difference": 0.03, "mean_absolute_difference_as_percent_of_the_mean_size": 19.8, "mean_absolute_difference_in_changes_between_atoms_as_percent_of_their_mean_size": 26.3}}, "median minutes for one hole on 32 CPUs, with each functional starting from the last one's orbitals": {"PBEsol": 5.8, "r²SCAN": 8.8, "HSE06": 45.4}, "run_times": ["single points of the ground state in VASP, in PBEsol, then r²SCAN, then HSE06, 3 runs (239 to 240 atoms): 4,294 to 5,082 s each on 32 vCPUs (AMD EPYC).", "single points with a core hole in VASP, in PBEsol, then r²SCAN, then HSE06, 9 runs (239 to 240 atoms): 2,484 to 4,661 s each on 32 vCPUs (AMD EPYC, Intel Xeon).", "single points with a core hole in VASP, in PBEsol, then r²SCAN (239 atoms): 744 s on 32 vCPUs (AMD EPYC)."]}